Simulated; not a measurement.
{"formula": "(XeF2)(N2O4)", "space_group": "P-1", "property": "spin–orbit splittings at the band edges", "method": {"name": "r²SCAN with spin–orbit coupling", "program": "dft", "known_error": "In our tests on 11 semiconductors with no atom heavier than tellurium, r²SCAN's split-off energies were typically 5% under the measured ones (in Carrier and Wei, arXiv:cond-mat/0403409), while its gaps are usually too narrow, and its spin splittings have had only one test against measurement (Sakano et al., arXiv:1205.3005)."}, "notes": ["The bands, and so the gap, were made self-consistent with spin–orbit coupling, with no atom moved.", "The crystal has an inversion, which with time reversal keeps every level twofold, so no band's spins are split.", "Coordinates of k are in the reciprocal axes of the conventional cell.", "The remaining notes are on the crystal's structure and ground state.", "In a crystal of molecules, the gap in r²SCAN+rVV10 was typically 35 to 45% narrower than by G₀W₀ in our tests."], "structure": {"cell": {"a": 4.544, "b": 5.008, "c": 6.187, "alpha": 79.25, "beta": 88.39, "gamma": 80.56}, "sites": [["Xe", "1a", 0, 0, 0], ["N", "2i", 0.4984, 0.6373, 0.5727], ["O", "2i", 0.2829, 0.8082, 0.5347], ["O", "2i", 0.2885, 0.3907, 0.314], ["F", "2i", 0.2964, 0.233, 0.8536]], "relaxed_in": "r²SCAN+rVV10", "starting_structure": "a measured one from the Crystallography Open Database"}, "values": {"r²SCAN_gap_without_the_coupling_eV": 2.78, "r²SCAN_gap_with_the_coupling_eV": 2.79, "valence_top_at": "zone-boundary point k = (0, 0.5, 0)", "conduction_bottom_at": "zone-boundary point k = (0.5, 0.5, 0)", "valence_spin_splitting_meV": 0, "valence_spin_splitting_coefficient_α_eV_Å": 0, "conduction_spin_splitting_meV": 0, "conduction_spin_splitting_coefficient_α_eV_Å": 0}, "ground_state": {"method": "r²SCAN+rVV10", "program": "dft", "energy_above_hull_meV_per_atom": 106, "magnetic_order": "none"}, "notes_on_the_results": {"notes": ["Without the coupling, neither edge is a threefold level that lies clear of the other bands, so no split-off energy is given."]}, "run_times": {"this_property": ["r²SCAN single point (9 atoms, 72 k-points): 6 s on 4 vCPUs (AMD EPYC).", "r²SCAN single point (9 atoms, 288 k-points): 7 s on 16 vCPUs (AMD EPYC).", "r²SCAN single point with band energies (9 atoms, 72 k-points, bands at 227 k-points): 8 s on 16 vCPUs (AMD EPYC).", "r²SCAN single point with band energies, 2 runs (9 atoms, 72 k-points): 8 s (bands at 15 k-points) and 10 s (bands at 45 k-points) on 4 vCPUs (AMD EPYC).", "r²SCAN+SOC single point with band energies (9 atoms, 72 k-points, with a search for the band edges over many further k-points): 9 s on 16 vCPUs (AMD EPYC).", "Together these used 8.0 vCPU-minutes."]}}